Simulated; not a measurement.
{"formula": "CuSb6O8(SO4)2", "space_group": "P-1", "property": "a calculation that gave no result", "of": {"calculation": "magnetocrystalline anisotropy", "settings": {"functional": "r2SCAN", "self-consistent": false}}, "method": {"name": "magnetocrystalline anisotropy, for the crystal as relaxed in r²SCAN+rVV10", "program": "dft"}, "notes": ["The remaining notes are on the crystal's structure and ground state.", "r²SCAN binds monovalent Cu in oxides too weakly against divalent Cu and the metal, by about 0.1 eV for each Cu atom in our test against measurement. So it makes Cu₂O unstable against CuO and Cu, though the real one is stable.", "Without a U, the gap in r²SCAN+rVV10 of a compound with moments on an open d shell can be several times too narrow.", "r²SCAN+rVV10 can choose the wrong magnetic order, or give one to a crystal that really has none."], "structure": {"cell": {"a": 5.514, "b": 7.654, "c": 9.263, "alpha": 96.38, "beta": 93.7, "gamma": 109.89}, "sites": [["Cu", "1a", 0, 0, 0], ["Sb", "2i", 0.2963, 0.9822, 0.7195], ["Sb", "2i", 0.3423, 0.3561, 0.303], ["Sb", "2i", 0.3432, 0.6635, 0.9829], ["O", "2i", 0.0361, 0.1601, 0.1835], ["O", "2i", 0.058, 0.5187, 0.2715], ["O", "2i", 0.1056, 0.2602, 0.5981], ["O", "2i", 0.2482, 0.85, 0.2533], ["O", "2i", 0.3232, 0.7343, 0.4791], ["O", "2i", 0.3313, 0.129, 0.9227], ["O", "2i", 0.4422, 0.7985, 0.7961], ["O", "2i", 0.4639, 0.48, 0.1278], ["S", "2i", 0.1284, 0.7121, 0.3559]], "relaxed_in": "r²SCAN+rVV10", "starting_structure": "a measured one from the Crystallography Open Database"}, "ground_state": {"method": "r²SCAN+rVV10", "program": "dft", "energy_above_hull_meV_per_atom": 9, "magnetic_order": "antiferromagnetic"}, "notes_on_the_results": {"notes": ["The anisotropy is not settled, since second variation couldn't be solved, and self-consistent runs alone aren't made for an order of so low a symmetry. The finest k-mesh has 16 points, with a smearing of 0.05 eV."]}, "run_times": {"this_calculation": ["r²SCAN single point with force-theorem magnetic anisotropy, stopped by an error (50 atoms, 16 k-points, spin-polarised): 3.0 min on 16 vCPUs (AMD EPYC).", "r²SCAN single point (50 atoms, 16 k-points, spin-polarised): 70 s on 16 vCPUs (AMD EPYC).", "pymatgen, Ewald sums of magnetic dipoles: 1 s on 4 vCPUs (AMD EPYC).", "Together these used 66 vCPU-minutes."]}}